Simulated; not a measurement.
{"formula": "CuPd3O6", "space_group": "P1", "property": "magnetic ground state among collinear orders", "method": {"name": "r²SCAN+U (U = 3 eV on Cu)", "program": "dft", "known_error": "It can choose the wrong order, or give one to a crystal that really has none, and on three antiferromagnets of divalent Cu in our tests, r²SCAN with a U made the strongest coupling 1.3 to 1.9 times the measured one. Its competing phases and elements may have used any of our builds. Put on one zero, their energies agreed within 0.13 meV per atom in nine of ten, but about one magnetic run in fifty ended in another state."}, "notes": ["The moments are spins alone, and a site's is that within a sphere whose radius is about 0.4 of its atom's shortest bond.", "A label such as O5 counts that element's sites, in the structure's order.", "In our tests on ten oxides and oxychlorides of divalent Cu, the gap in r²SCAN with a U missed measured ones by 0.4 eV on average, and was from 1.0 too narrow to 0.4 too wide.", "Where Cu is beyond divalent, the gap and the moments can be false: r²SCAN with a U gave both to LaCuO₃, whose films are paramagnetic metals (Wang et al., arXiv:2504.07369, 2025).", "With a U, an order of the d orbitals can distort a crystal far more than it really does."], "caution": "Some of these results are doubtful; see the notes after them.", "values": {"magnetic_order": "ferromagnetic", "kind_of_order_is_decided_in_this_method": false, "net_moment_μB_per_formula_unit": 1.0, "magnetisation_T": 0.1, "site_moments_μB": {"Cu": 0.64, "O5": 0.07, "O1": 0.05, "O6": 0.1, "O2": 0.05}, "list_of_orders": [{"order": "spins opposed in all of the Cu–Cu pairs at 4.95 Å, none at 5.11 Å and none at 5.30 Å", "energy_meV_per_magnetic_atom": -0.4}, {"order": "spins opposed in none of the Cu–Cu pairs at 4.95 Å, all at 5.11 Å and all at 5.30 Å", "energy_meV_per_magnetic_atom": -0.3}, {"order": "parallel spins", "energy_meV_per_magnetic_atom": 0}, {"order": "spins opposed in all of the Cu–Cu pairs at 4.95 Å, all at 5.11 Å and none at 5.30 Å", "energy_meV_per_magnetic_atom": 2.0}]}, "structure": {"cell": {"a": 4.954, "b": 5.109, "c": 5.295, "alpha": 68.78, "beta": 86.72, "gamma": 65.34}, "sites": [["Cu", "1a", 0, 0, 0], ["Pd", "1a", 0.3205, 0.4214, 0.9211], ["Pd", "1a", 0.4958, 0.0312, 0.4781], ["Pd", "1a", 0.8264, 0.4002, 0.4376], ["O", "1a", 0.1235, 0.1864, 0.2114], ["O", "1a", 0.1947, 0.2331, 0.7026], ["O", "1a", 0.4468, 0.4671, 0.2498], ["O", "1a", 0.5869, 0.5854, 0.6952], ["O", "1a", 0.7502, 0.843, 0.2275], ["O", "1a", 0.8588, 0.9785, 0.6698]], "relaxed_in": "r²SCAN+U (U = 3 eV on Cu)", "starting_structure": "a calculated one from the Alexandria database"}, "ground_state": {"method": "r²SCAN+U", "program": "dft", "energy_above_hull_meV_per_atom": 102}, "notes_on_the_results": {"notes": ["By their coarse meshes of k-points, the list's energies can be several meV off.", "The crystal's relaxation moved far from the starting structure.", "The crystal's relaxation began in space group R3 with 10 atoms in the primitive cell, and didn't keep that symmetry.", "The crystal lies 102 meV per atom above another structure of this formula, one from OQMD in space group Cmmm.", "The magnetic order is undecided, since the lowest states are too close to rank with confidence. One of them has opposed spins and no net moment, and the values are for another.", "This is the lowest state found from 25 collinear starts. The list's distances and energies, per Cu, are from rougher runs with fewer k-points, on one structure close to the final one. The differences below zero are too small for those runs to tell, and the lowest had no final run. In the rougher runs, an opposed order at −0.4 meV per Cu has a gap in r²SCAN+U that is 0.33 eV wider than parallel spins'. The list leaves out further states, from +2.3 up.", "The electrons with a U may settle in several states, and this is the lowest that a search found in this cell. The orbitals with a U have less symmetry than the starting structure, and the atoms were free to follow."]}}